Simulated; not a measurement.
{"formula": "BiAsSe", "space_group": "C2/m", "property": "relaxed structure and formation energy", "method": {"name": "r²SCAN+rVV10", "program": "dft", "known_error": "On layered crystals in our tests, it missed measured formation enthalpies by 0.08 eV per atom and volumes by 1.9% on average. Its competing phases and elements may have used one too. Put on one zero, their energies agreed within 0.13 meV per atom in nine of ten, but about one magnetic run in fifty ended in another state."}, "notes": ["A learned potential took the relaxation's first steps, and DFT finished it. No distortion of lower symmetry was looked for, except any that an order of spins or orbitals brings, so the crystal may be unstable against one.", "The hull is built from a list of measured and predicted phases of these elements, in the same method. Most of those were relaxed by a learned potential and then loosely by DFT, which in a few left the potential's cell as it was.", "Without spin–orbit coupling, which lowers free atoms of Tl, Pb, Bi and Po, the cohesive energy is too high.", "The formation energy is relative to rhombohedral Bi, grey As and trigonal Se.", "Our list of phases has no other structure of this formula, so none was compared."], "caution": "Some of these results are doubtful; see the notes after them.", "values": {"formation_energy_eV_per_atom": -0.168, "energy_above_hull_meV_per_atom": 86, "cohesive_energy_eV_per_atom": 2.94, "band_gap_eV": 0.0, "states_at_fermi_level_per_eV_per_atom": 0.011, "unenhanced_sommerfeld_coefficient_mJ_per_K2_per_mol_of_atoms": 0.03, "density_g_per_cm3": 7.3, "volume_Å3_per_atom": 27.53, "magnetic_order": "none", "formation_energy_with_spin_orbit_eV_per_atom": -0.115, "band_gap_with_spin_orbit_eV": 0.0, "states_at_fermi_level_with_spin_orbit_per_eV_per_atom": 0.017, "dimensions_of_bonding": 2, "is_polar": false, "nearest_neighbours_Å": {"As–As": 2.45, "Bi–Se": 2.79}, "neighbours": {"Bi": "4 Se (1 at 2.79, 2 at 2.90 and 1 at 3.10 Å) and 1 As at 2.80 Å [BiSe₄As square pyramid; 1 more Se at 3.60 Å]", "As": "3 As (1 at 2.45 and 2 at 2.89 Å) and 1 Bi at 2.80 Å", "Se": "4 Bi (1 at 2.79, 2 at 2.90 and 1 at 3.10 Å)"}, "lowest_mixture_of_other_formulas": [{"formula": "Bi2Se3", "space_group": "R-3m", "share_of_atoms": 0.556, "formation_energy_eV_per_atom": -0.439, "structure_is_from": "the Materials Project"}, {"formula": "BiAs", "space_group": "R3m", "share_of_atoms": 0.222, "formation_energy_eV_per_atom": -0.046, "structure_is_by_analogy": true}, {"formula": "As", "share_of_atoms": 0.222}], "energy_above_that_mixture_meV_per_atom": 86}, "structure": {"cell": {"a": 5.765, "b": 5.672, "c": 10.102, "beta": 90.07}, "sites": [["Bi", "4i", 0.2127, 0, 0.2922], ["As", "4i", 0.211, 0, 0.015], ["Se", "4i", 0.2599, 0, 0.6476]], "relaxed_in": "r²SCAN+rVV10", "before_relaxation": {"source": "a calculated one from the Alexandria database", "space_group": "C2/m", "cell": {"a": 5.82, "b": 5.723, "c": 10.373, "beta": 90.32}, "sites": [["Bi", "4i", 0.2104, 0, 0.2891], ["As", "4i", 0.2118, 0, 0.0158], ["Se", "4i", 0.2614, 0, 0.6495]]}}, "notes_on_the_results": {"notes": ["The values with spin–orbit coupling rest on a further run, with no atom moved. All the others leave it out. In our tests on four compounds of Pb, formation energies lay 0.12 eV per atom below measured enthalpies on average without the coupling, and 0.03 below with it. The coupling's change in the states at the Fermi level is only rough, above all near a band's edge, since its tetrahedra aren't corrected for the bands' curvature. The states vary steeply with energy near the Fermi level, so their average can be far from the density at that level itself.", "The states at the Fermi level are averaged over about 0.1 eV. The mesh of k-points doesn't resolve so few, so they and the Sommerfeld coefficient are only rough.", "Through its 1 As and 4 Se, Bi shares edges with 4 Bi, and corners with 4 Bi (Bi–Se–Bi 155 to 156°).", "The strongest bonds, judged by their lengths, form layers, and the shortest contact between those is Bi–Se at 3.60 Å.", "No moments survive from a start with parallel spins.", "It has no gap, as the valence and conduction bands overlap, by at least 0.10 eV.", "With spin–orbit coupling it has no gap, as the valence and conduction bands overlap by at least 0.05 eV. Without it there is none, as they overlap by at least 0.10 eV. The two overlaps come from different k-points, so a change in them needn't all be the coupling's.", "Its bands, in r²SCAN+rVV10, touch or overlap only slightly, and that functional can close a real gap."]}, "run_times": {"relaxation_and_ground_state": ["The learned potential PET-MAD, first guess at the structure, which DFT may not use (6 atoms): 12 s on 4 vCPUs (Intel Xeon).", "r²SCAN+rVV10 single point, 3 runs (6 atoms): from 7 s (72 k-points, light settings) to 11 s (64 k-points, spin-polarised) on 4 vCPUs (AMD EPYC), summing to 26 s.", "r²SCAN+rVV10 relaxation, 2 runs (6 atoms, 10 steps): 10 s (100 k-points) and 23 s (256 k-points) on 16 vCPUs (AMD EPYC).", "r²SCAN+rVV10 single point with band energies, 2 runs (6 atoms, 128 k-points): 11 s (bands at 234 k-points) and 19 s (bands at 1,232 k-points) on 16 vCPUs (AMD EPYC).", "r²SCAN+rVV10 single point with band energies, 3 runs (6 atoms, 128 k-points): from 10 s (bands at 58 k-points) to 17 s (bands at 45 k-points) on 4 vCPUs (AMD EPYC), summing to 43 s.", "r²SCAN+rVV10 single point with density of states (6 atoms, 128 k-points, 1,024-point k-mesh for the density of states): 11 s on 16 vCPUs (AMD EPYC).", "r²SCAN+rVV10+SOC single point with density of states (6 atoms, 128 k-points, 1,024-point k-mesh for the density of states): 31 s on 16 vCPUs (AMD EPYC).", "r²SCAN+rVV10+SOC single point with band energies (6 atoms, 128 k-points, bands at 14 k-points): 10 s on 16 vCPUs (AMD EPYC).", "Together these used 36 vCPU-minutes."]}}